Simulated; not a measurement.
{"formula": "Ba4CaF10", "space_group": "I4/m", "property": "relaxed structure and formation energy", "method": {"name": "r²SCAN", "program": "dft", "known_error": "On oxides and halides in our tests, it missed measured formation enthalpies by 0.07 eV per atom and volumes by 1% on average. Its competing phases and elements may have used one too. Put on one zero, their energies agreed within 0.13 meV per atom in nine of ten, but about one magnetic run in fifty ended in another state."}, "notes": ["A learned potential took the relaxation's first steps, and DFT finished it. No distortion of lower symmetry was looked for, except any that an order of spins or orbitals brings, so the crystal may be unstable against one.", "The hull is built from a list of measured and predicted phases of these elements, in the same method. Most of those were relaxed by a learned potential and then loosely by DFT, which in a few left the potential's cell as it was.", "A label such as F1 counts that element's sites, in the structure's order.", "The formation energy is relative to bcc Ba, fcc Ca and F₂ molecules.", "Our list of phases has no other structure of this formula, so none was compared.", "The gap of a halide in r²SCAN is typically 25 to 35% too narrow, by our tests."], "values": {"formation_energy_eV_per_atom": -4.165, "energy_above_hull_meV_per_atom": 31, "cohesive_energy_eV_per_atom": 5.43, "band_gap_eV": 7.34, "gap_is_direct": false, "least_direct_gap_eV": 7.4, "density_g_per_cm3": 4.68, "volume_Å3_per_atom": 18.42, "magnetic_order": "none", "dimensions_of_bonding": 3, "is_polar": false, "nearest_neighbours_Å": {"Ca–F": 2.45, "Ba–F": 2.65}, "neighbours": {"Ba": "8 F at 2.65 to 2.68 Å [BaF₈ cube]", "Ca": "8 F at 2.45 Å [CaF₈ cube]", "F1": "4 Ba at 2.66 Å", "F2": "1 Ca at 2.45 Å and 3 Ba (1 at 2.65, 1 at 2.67 and 1 at 2.68 Å)"}, "lowest_mixture_of_other_formulas": [{"formula": "BaF2", "space_group": "Fm-3m", "share_of_atoms": 0.8, "formation_energy_eV_per_atom": -4.183, "structure_is_from": "the Materials Project"}, {"formula": "CaF2", "space_group": "Fm-3m", "share_of_atoms": 0.2, "formation_energy_eV_per_atom": -4.245, "structure_is_from": "the Materials Project"}], "energy_above_that_mixture_meV_per_atom": 31}, "structure": {"cell": {"a": 9.548, "c": 6.061}, "sites": [["Ba", "8h", 0.2044, 0.3981, 0], ["Ca", "2a", 0, 0, 0], ["F", "4d", 0, 0.5, 0.25], ["F", "16i", 0.0938, 0.1874, 0.2326]], "relaxed_in": "r²SCAN", "before_relaxation": {"source": "a calculated one from the Alexandria database", "space_group": "I4/m", "cell": {"a": 9.679, "c": 6.137}, "sites": [["Ba", "8h", 0.2039, 0.3983, 0], ["Ca", "2a", 0, 0, 0], ["F", "4d", 0, 0.5, 0.25], ["F", "16i", 0.0941, 0.1876, 0.2333]]}}, "notes_on_the_results": {"notes": ["Through its 8 F, Ba shares edges with 9 Ba and 3 Ca. Through its 8 F, Ca shares edges with 12 Ba.", "The relaxed crystal is itself among the listed phases, one from Alexandria.", "No moments survive from a start with parallel spins.", "The band gap is indirect, from a point near k = (0.03, 0.42, 0) to Γ. At their nearest, the two edges' k-points lie 0.28 Å⁻¹ apart. The least direct gap lies at Γ. Here k is in the reciprocal axes of the conventional cell."]}, "run_times": {"relaxation_and_ground_state": ["The learned potential PET-MAD, first guess at the structure, which DFT may not use (15 atoms): 9 s on 4 vCPUs (Intel Xeon).", "r²SCAN single point, 2 runs (15 atoms): 15 s (32 k-points, spin-polarised) and 21 s (160 k-points) on 4 vCPUs (AMD EPYC).", "r²SCAN relaxation (15 atoms, 32 k-points, 4 steps): 13 s on 4 vCPUs (AMD EPYC).", "r²SCAN single point with band energies, 2 runs (15 atoms, 32 k-points): 13 s (bands at 28 k-points) and 17 s (bands at 46 k-points) on 4 vCPUs (AMD EPYC).", "Together these used 5.9 vCPU-minutes."]}}